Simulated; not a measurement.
{"guest": "Pd", "face": "RuAl(100)", "about": "Pd in place of Ru, from the face inwards. That bears on whether it gathers at the face of a growing film of RuAl, or is buried in it. The face was cut from the crystal with a = 2.99 Å, with Al outermost.", "method": "Plane-wave PAW DFT in VASP 6.6.1, with its usual datasets at 450 eV. rev-vdW-DF2 made the structures, from the proposals of the learned potential PET-MAD. RPBE, BEEF-vdW and r²SCAN+rVV10 are single points on those, with all lengths scaled to each one's own lattice. The face is an ideal one, in a small cell with no other defect, and energies are electronic unless they say otherwise. The slab is Al40Ru32, 11.8 Å thick with its lowest 24 atoms held, in a cell of 0.72 nm² by 25.5 Å. Its k-mesh is 3×3 for structures and 4×4 shifted for energies, which are extrapolated from a Gaussian smearing of 0.2 eV, and have a dipole correction. The slab's runs have no spin, and each state was tested for a magnet from one start in rev-vdW-DF2. Against rev-vdW-DF2's, lengths are +1.0% in RPBE, +0.6% in BEEF-vdW, -0.4% in r²SCAN+rVV10. The guest is counted from solid Pd, and the atom that it replaces from solid Ru, which needn't be in equilibrium with this compound.", "search": "One Ru atom was replaced in each of 2 of its planes. At each site, PET-MAD relaxed 32 starts up to 1.5 Å off the site, and DFT the lowest one or two that stayed within 2.4 Å of it and left the other atoms on theirs. Any structure in which whole planes of the film had slid was set aside, even if lower, since these values are for the unfaulted film. The guest may be lower between the atoms, on top of the face, or where a neighbour has filled the site, none of which is sought here, and nor is any barrier.", "known_errors": ["Our check against measurements, mostly quoted ones, had only lone atoms in pure metals, with no halogen and only two on a lattice site. It added the interstitials' zero-point energies. For the deepest H's energy against the enthalpy of solution in the bulk, in 14 cases (H), rev-vdW-DF2 was off by a mean 0.11 eV (24% of their mean size), and by 21% in the changes between them, which met our mark. The first figure is 42% in RPBE, 52% in BEEF-vdW and 23% in r²SCAN+rVV10. For the face's state against the deepest, beside the enthalpy of segregation, in 15 cases (C, S, Si and H), rev-vdW-DF2 was off by a mean 0.29 eV (23% of their mean size), and by 56% in the changes between them, which missed our mark. The first figure is 25% in RPBE, 25% in BEEF-vdW and 30% in r²SCAN+rVV10. Those on a lattice site were off by 0.70 eV (50%) and 0.75 eV (79%), against measurements that we had marked beforehand as weak.", "In random samples, the differences between a case's states and tops moved by a mean 0.01 eV (1% of their mean size) and at most 0.10 eV, in 174 cases, with two more k-points each way in rev-vdW-DF2. Lone atoms' formation energies then moved by a mean 0.01 eV (1% of their mean size) and at most 0.14 eV, in 171 cases. The Bader charges' grid wasn't tested.", "Our DFT code, a second code with its own datasets, differed on the energies between states and tops by a mean 0.02 eV (1% of their mean size) and at most 0.14 eV, in 122 cases, and in r²SCAN+rVV10 by a mean 0.02 eV (1% of their mean size) and at most 0.15 eV, in 122 cases. It didn't repeat the formation energies.", "On lattice sites, a larger slab moved those differences in rev-vdW-DF2 by a mean 0.11 eV (13% of their mean size) and at most 0.53 eV, in 18 cases, and the formation energies by a mean 0.09 eV (5% of their mean size) and at most 0.59 eV, in 20 cases.", "Between the atoms, a larger slab moved those differences in rev-vdW-DF2 by a mean 0.08 eV (4% of their mean size) and at most 0.37 eV, in 9 cases, and the formation energies by a mean 0.05 eV (4% of their mean size) and at most 0.20 eV, in 9 cases.", "With three times the starts, on the same potential, 1 of 119 states and 1 of 15 tops were new or over 0.05 eV lower."], "sites": [{"site_under_the_outermost_atoms_Å": 1.3, "the_guest_lies": "in the site", "formation_energy_eV": {"rev-vdW-DF2": -0.58, "RPBE": -0.49, "BEEF-vdW": -0.38, "r²SCAN+rVV10": -0.51, "range": "0.20 eV, 41% of their mean size", "signs": "agree"}, "energy_over_that_at_4.3_Å_eV": {"rev-vdW-DF2": 0.41, "RPBE": 0.42, "BEEF-vdW": 0.45, "r²SCAN+rVV10": 0.5, "range": "0.09 eV, 20% of their mean size", "signs": "agree"}, "in_rev-vdW-DF2": {"move_off_the_site_Å": 0.04, "height_over_the_clean_face's_outermost_atoms_Å": -1.3, "nearest_neighbours_Å": {"Al": [2.56, 2.56, 2.56, 2.56, 2.66, 2.66, 2.66, 2.66], "Ru": [2.95, 2.95, 2.95, 2.95, 2.99]}, "bader_charge_e": -1.68, "largest_move_of_a_film_atom_Å": 0.08, "it_and_its_neighbours_Å": "Pd 0.00 0.00 -1.30; Al -2.17 0.00 0.06; Al 0.00 -2.17 0.06; Al 2.17 0.00 0.06; Al 0.00 2.17 0.06; Al 2.16 0.00 -2.85; Al 0.00 -2.16 -2.85; Al 0.00 2.16 -2.85; Al -2.16 0.00 -2.85; Ru 2.08 -2.08 -1.22; Ru -2.08 2.08 -1.22; Ru 2.08 2.08 -1.22; Ru -2.08 -2.08 -1.22; Ru 0.00 0.00 -4.29"}}, {"site_under_the_outermost_atoms_Å": 4.3, "the_guest_lies": "in the site", "formation_energy_eV": {"rev-vdW-DF2": -0.99, "RPBE": -0.91, "BEEF-vdW": -0.83, "r²SCAN+rVV10": -1.01, "range": "0.18 eV, 19% of their mean size", "signs": "agree"}, "in_rev-vdW-DF2": {"move_off_the_site_Å": 0.01, "height_over_the_clean_face's_outermost_atoms_Å": -4.29, "nearest_neighbours_Å": {"Al": [2.64, 2.64, 2.64, 2.64, 2.64, 2.64, 2.64, 2.64], "Ru": [2.97, 2.97, 2.97, 2.97, 2.97, 2.99]}, "bader_charge_e": -1.5, "largest_move_of_a_film_atom_Å": 0.06, "it_and_its_neighbours_Å": "Pd 0.00 0.00 -4.29; Al 2.16 0.00 -2.79; Al 0.00 2.16 -2.79; Al -2.16 0.00 -2.79; Al 0.00 -2.16 -2.78; Al 2.16 0.00 -5.81; Al 0.00 -2.16 -5.81; Al -2.16 0.00 -5.81; Al 0.00 2.16 -5.81; Ru 0.00 0.00 -7.26; Ru -2.10 2.10 -4.29; Ru -2.10 -2.10 -4.29; Ru 2.10 2.10 -4.29; Ru 2.10 -2.10 -4.29; Ru 0.00 0.00 -1.30"}}], "run_times": ["rev-vdW-DF2 single points on a crystal at several volumes in VASP, 3 runs (1 to 2 atoms): 370 to 379 s each on 16 vCPUs (AMD EPYC).", "RPBE single points on a crystal at several volumes in VASP, 3 runs (1 to 2 atoms): 25 to 45 s each on 16 vCPUs (AMD EPYC).", "BEEF-vdW single points on a crystal at several volumes in VASP, 3 runs (1 to 2 atoms): 225 to 384 s each on 16 vCPUs (AMD EPYC, Intel Xeon).", "r²SCAN+rVV10 single points on a crystal at several volumes in VASP, 3 runs (1 to 2 atoms): 84 to 132 s each on 16 vCPUs (AMD EPYC).", "a search with the learned potential PET-MAD, 3 runs (72 atoms): 41 to 69 s each on 16 vCPUs (AMD EPYC).", "rev-vdW-DF2 relaxation of a slab in VASP, with the learned potential PET-MAD choosing the steps, 4 runs (72 atoms): 612 to 1,344 s each on 16 vCPUs (AMD EPYC, Intel Xeon).", "rev-vdW-DF2 single point on a slab in VASP, with Bader's charges by critic2, 3 runs (72 atoms): 548 to 938 s each on 16 vCPUs (AMD EPYC, Intel Xeon).", "RPBE, BEEF-vdW and r²SCAN+rVV10 single points on a slab in VASP, 3 runs (72 atoms): 2,734 to 4,521 s each on 16 vCPUs (AMD EPYC, Intel Xeon).", "rev-vdW-DF2 test for spin in VASP, 3 runs (72 atoms): 2,073 to 2,271 s each on 16 vCPUs (AMD EPYC)."]}